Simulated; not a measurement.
{"film": "amorphous In₂O₃", "defect": "two H in an oxygen vacancy", "method": "Plane-wave PAW DFT in VASP 6.6.1, with the potentials In_d, Ga_d_GW, Zn, O and H, at 450 eV, in a periodic amorphous cell of about 72 metal atoms, made self-consistent at the one k-point (¼, ¼, ¼). Each run begins with a rough one in PBEsol, which in a charged cell gives a BRMIX warning, as it starts from neutral atoms. Every run is a single point at a structure that r²SCAN relaxed in our DFT code, in a cell that a learned potential had quenched. A defect's structure is a minimum from a search about one site. It needn't be the lowest there, nor its charge the stable one. The cell has one defect for about 100 O, and a uniform background cancels any charge. Its O are matched to the perfect film's by the least movement, which also names any vacant site, and a distance from the defect is from the nearest of that site and its H. r²SCAN and LAK are meta-GGAs, and HSE06 is a screened hybrid. A quadrupole coupling, as NMR sees it, is C_Q = eQV_zz/h, where V_zz is the largest principal value in size of the electric field gradient at the nucleus, with the atoms at rest and no spin. η is that tensor's asymmetry, from 0 to 1, and near 1 the sign of C_Q means little. Q is 2.85783 for ²H, −25.58 for ¹⁷O, 772 for ¹¹⁵In, 107 for ⁷¹Ga and 122 for ⁶⁷Zn, in mb (Pyykkö, Mol. Phys. 116, 1328, 2018), the last good to 8%. The cores are frozen, so their polarisation is left out. The atoms described are any H, any hydroxyl's O, the nearest metal to any H on metal and, where electrons are trapped, the nearby metal or pair of metals whose spheres gain most s electrons in r²SCAN. Beside an H, those must also match the metals that hold the electrons in our DFT code. If that leaves no O or no metal, the most changed one is added, which is that within 4 Å whose 1s level the defect moves most, up or down. In, Ga and Zn count as bonded to O within 2.65, 2.35 and 2.5 Å, and to H within 2.45, 2.2 and 2.25, and H to O within 1.3.", "film's_making": "The film is modelled by 7 cubic, periodic and stoichiometric cells of 180 atoms, with no surface and no hydrogen of their own. A learned potential cooled each from a melt, at 30 K/ps from 1,900 to 700 K, at no pressure. Most compositions were cooled more slowly, but those like this one then tend to crystallise. 5 more of this film's cells were dropped for beginning to crystallise. r²SCAN relaxed the cells to zero pressure, though a cube keeps a shear stress of about 1 GPa, and aged them: it put a vacancy (neutral, and +2) or a proton at each O, or a hydride beside each metal atom, relaxed, undid that and relaxed again, and kept any form that was over 0.04 eV lower with no O–O or metal–metal bond. A wider search can still find lower ones. A sputtered or ALD film isn't made so, and its structure may differ.", "known_errors": "Against PySCF's r²SCAN with all electrons in 11 small molecules, the gradients at In, Ga and Zn were on average 10 to 12% too small with the usual potentials, and 2 to 4% with semicore ones, which free the next s and p shells. With either they were about 4% too small at O, and 3% too large at H. In four cells of amorphous InGaZnO₄, semicore potentials raised In's by 10%, Ga's by 9% and Zn's by 4%. No value here is corrected for that. In five defects' cells with the usual potentials, a cutoff of 600 eV or four k-points moved an element's in r²SCAN by under 1% on average. No larger cell was tried, and no second code has repeated a film.", "lab_check": "Against seven measured couplings of Zn, Ga and O in crystalline oxides and hydroxides, r²SCAN's median miss was 20%, which misses our bar of 15%, LAK's 20% and HSE06's 18%. r²SCAN's were 20 to 26% too small at three Ga, 43% at the one Zn, and up to 17% too large at three O. With semicore potentials, which we tried afterwards, its median miss was 18%. We found none at In or H, or in a film.", "series": "Quadrupole couplings: pairs of H in oxygen vacancies in amorphous In₂O₃", "cell": {"name": "cell 4, site 148", "atoms_with_no_defect": "In72 O108", "side_Å": 13.44, "film's_density_g/cm³": 6.77}, "charge": "+2", "hydrogen_is": "one H on metal and a hydroxyl", "metals_about_the_vacant_site_in_the_perfect_film": "In4", "atoms_within_4_Å_of_the_defect_or_described_below,_by_their_numbers_in_this_cell,_xyz_in_Å": "the vacant site: -0.27 -0.08 -0.23; H 179: 0.00 0.00 0.00; H 180: 0.06 -1.26 2.51; O 150: -0.38 -0.51 2.92; In 36: 1.08 -1.25 -1.00; In 23: -0.69 1.11 1.52; O 72: 1.14 -2.93 3.63; In 5: 0.05 1.80 -1.60; In 50: -2.29 -0.99 -1.44; O 155: 2.48 -0.77 1.88; In 9: -1.88 -1.44 4.22; O 164: -1.90 0.89 -2.09; O 146: 0.69 0.09 -2.71; O 175: 0.90 -2.80 0.41; In 38: 2.25 -2.83 1.94; In 65: 1.98 0.50 3.42; O 108: -0.84 2.65 0.07; O 86: -2.68 0.65 1.02; O 79: -0.69 -2.46 -1.70; O 142: -2.50 -2.17 0.27; O 113: 1.13 2.01 2.12; O 96: 1.94 2.34 -0.95; O 87: 3.11 -0.55 -0.82; O 149: -0.64 -1.06 5.86; In 13: -0.95 -3.76 0.19; O 128: -1.62 -3.49 4.82; O 137: 2.44 -0.63 5.25; In 12: 0.14 -4.73 3.78; In 16: -3.43 1.86 -0.72; O 90: -3.61 -1.88 3.12; In 56: 2.26 -2.71 5.45; O 134: -0.81 -5.09 1.85", "nuclei": [{"nucleus": "²H of atom 179", "is": "an H on metal", "neighbours_(and_how_many_O_each_metal_has)": "In at 1.93 Å (5 O), In at 2.00 Å (5 O), In at 2.41 Å (5 O); nearest O at 2.78 and 2.80 Å", "C_Q_MHz": {"r²SCAN": 0.052, "LAK": 0.055, "HSE06": 0.054}, "η": {"r²SCAN": 0.2, "LAK": 0.2, "HSE06": 0.2}}, {"nucleus": "²H of atom 180", "is": "a hydroxyl's H", "neighbours_(and_how_many_O_each_metal_has)": "nearest O at 0.971 and 2.28 Å; its O has In at 2.17 Å (5 O), In at 2.19 Å (5 O), In at 2.61 Å (6 O)", "C_Q_MHz": {"r²SCAN": 0.288, "LAK": 0.289, "HSE06": 0.289}, "η": {"r²SCAN": 0.06, "LAK": 0.06, "HSE06": 0.06}}, {"nucleus": "¹⁷O of atom 150", "is": "a hydroxyl's O", "neighbours_(and_how_many_O_each_metal_has)": "In at 2.17 Å (5 O), In at 2.19 Å (5 O), In at 2.61 Å (6 O); H at 0.971 Å", "from_the_defect_Å": 0.97, "in_the_perfect_film": "In at 2.06 Å (6 O), In at 2.07 Å (5 O), In at 2.23 Å (6 O)", "moved_from_there_Å": 0.26, "in_the_perfect_film_in_r²SCAN": {"C_Q_MHz": 5.57, "η": 0.59}, "C_Q_MHz": {"r²SCAN": -5.78, "LAK": -6.08, "HSE06": -5.76}, "η": {"r²SCAN": 0.81, "LAK": 0.7, "HSE06": 0.87}}, {"nucleus": "¹¹⁵In of atom 36", "is": "the nearest metal to an H on metal", "neighbours": "O at 2.11, 2.15, 2.17, 2.21 and 2.25 Å; H at 1.93 Å; nearest metal In at 3.23 Å", "from_the_defect_Å": 1.93, "in_the_perfect_film": "O at 2.05, 2.13, 2.13, 2.16, 2.29 and 2.31 Å; nearest metal In at 3.17 Å", "moved_from_there_Å": 0.1, "in_the_perfect_film_in_r²SCAN": {"C_Q_MHz": -173, "η": 0.87}, "C_Q_MHz": {"r²SCAN": 85, "LAK": 82, "HSE06": 88}, "η": {"r²SCAN": 0.77, "LAK": 0.8, "HSE06": 0.87}}], "other_atoms_within_4_Å": {"columns": "the atom (and its neighbours), its distance from the defect in Å, C_Q in MHz in the perfect film in r²SCAN, the same here in r²SCAN, LAK and HSE06, and η here in r²SCAN", "rows": ["In 23 (5 O and 1 H, was 6 O) 2.00 226 216 214 227 0.48", "O 72 (In3) 2.28 4.07 3.26 2.96 3.48 0.13", "In 5 (5 O and 1 H, was 6 O) 2.34 120 280 279 295 0.29", "In 50 (5 O, was 6 O) 2.52 -296 -279 -278 -295 0.26", "O 155 (In3) 2.55 4.45 4.66 4.33 4.89 0.75", "In 9 (5 O) 2.59 269 260 259 274 0.97", "O 164 (In4) 2.66 3.41 3.03 2.82 3.21 0.53", "O 146 (In4) 2.67 2.93 3.15 2.90 3.40 0.42", "O 175 (In3) 2.73 3.66 4.43 4.01 4.71 0.24", "In 38 (4 O) 2.75 101 187 185 198 0.92", "In 65 (6 O) 2.76 -107 -202 -202 -215 0.92", "O 108 (In3, was In4) 2.78 -3.52 -3.79 -3.56 -3.98 0.93", "O 86 (In4) 2.81 2.05 2.12 2.02 2.19 0.57", "O 79 (In4) 2.83 2.32 2.81 2.70 2.89 0.94", "O 142 (In4) 3.10 -2.35 -2.27 -2.24 -2.34 0.33", "O 113 (In4) 3.13 -1.98 -2.10 -1.99 -2.20 0.50", "O 96 (In3) 3.18 4.82 4.97 4.55 5.29 0.07", "O 87 (In4) 3.26 -2.87 -2.79 -2.64 -2.91 0.83", "O 149 (In3) 3.43 4.34 4.92 4.56 5.22 0.72", "In 13 (6 O) 3.56 155 141 138 149 0.38", "O 128 (In4) 3.62 3.42 3.32 3.20 3.44 0.79", "O 137 (In4) 3.69 2.55 2.38 2.20 2.54 0.50", "In 12 (6 O, was 5 O) 3.70 -325 -320 -318 -336 0.72", "In 16 (6 O) 3.74 -142 -134 -133 -143 0.26", "O 90 (In4) 3.77 -3.15 -2.98 -2.72 -3.14 0.53", "In 56 (5 O) 3.95 -92 117 117 125 0.97", "O 134 (In4) 3.98 2.22 2.02 1.92 2.13 0.24"]}, "run_times": ["r²SCAN ground state, with core levels and field gradients, in VASP, 2 runs (180 to 181 atoms): 625 to 721 s each on 16 vCPUs (AMD EPYC, Intel Xeon).", "LAK ground state, with core levels and field gradients, in VASP (181 atoms): 949 s on 16 vCPUs (AMD EPYC).", "HSE06 ground state, with core levels and field gradients, in VASP (181 atoms): 2,389 s on 16 vCPUs (Intel Xeon)."]}